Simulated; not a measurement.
{"formula": "Rb3Ba2PaTe6", "space_group": "C2/m", "property": "orbital make-up of the electronic states", "method": {"name": "r²SCAN+rVV10, with Löwdin's projections of the states", "program": "our DFT code", "known_error": "In our tests on 61 crystals, our DFT code and VASP agreed within 0.05 eV on a centre and 1 point on a share nine times in ten, but another choice of orbitals often changes a share by 10 to 60% of itself, and typically moves a centre by 0.1 eV, or by 0.3 for an early metal's d and 0.7 for a metal's p."}, "notes": ["Our DFT code projects the states on free atoms' orbitals, made orthogonal by Löwdin's method, and our own script averages over energy, so counts and shares are approximate.", "A shell's centre is the mean energy of the middle 80% of its filled states, over all its element's atoms, and its marks are the means around their 10% and 90% points. Its count includes its share of the bonds, so a formally empty shell has one too.", "Energies are from the valence-band top, and states are counted down to −12 eV, or −17 for Rb 4p, Ba 5p, Pa 6d, Te 5s and Te 5p. A shell may have gaps between its marks, so its centre is a mean and needn't be a level. Weight in a distant band can pull a mark far out, and the centre too.", "In reality the 5f states of Pa are much changed by spin–orbit coupling and by correlation, which are left out, so their figures are only a rough guide.", "The shares of the highest filled and the lowest empty state are means over any states that are degenerate with them. Those within 0.3 eV can differ, since a flatter band nearby can outweigh that state.", "The rest of the states lies in shells that aren't named, such as most elements' outer s, or in no orbital, as between the atoms. Most metals' empty p shells aren't projected on, so their neighbours' counts and shares take in part of that weight.", "The empty d shell of Ba is projected on for the shares, and not for the counts.", "The d shells of Ba and Pa are wide enough to take in part of the neighbours' states, so their weight in the filled states can be too high.", "These states are calculated without spin–orbit coupling, which would split Ba 5p, Rb 4p and Te 5p.", "The remaining notes are on the crystal's structure and ground state.", "Few compounds of Pa have been made, so a missing competing phase is likelier than usual.", "The gap in r²SCAN+rVV10 is typically 20 to 30% too narrow, by our tests.", "With spin–orbit coupling a gap in r²SCAN+rVV10 is usually too narrow, so it needn't be nearer the real one than the gap without."], "structure": {"cell": {"a": 8.428, "b": 14.55, "c": 8.774, "beta": 108.77}, "sites": [["Rb", "2a", 0, 0, 0], ["Rb", "4g", 0, 0.3235, 0], ["Ba", "4h", 0, 0.1653, 0.5], ["Pa", "2d", 0, 0.5, 0.5], ["Te", "4i", 0.2797, 0, 0.714], ["Te", "8j", 0.2179, 0.352, 0.7112]], "relaxed_in": "r²SCAN+rVV10", "starting_structure": "a calculated one from the Alexandria database"}, "values": {"filled_shells": {"Rb 4p": {"electrons_per_atom": 6.0, "centre_eV": -10.71, "lower_mark_eV": -10.8, "upper_mark_eV": -10.4}, "Ba 5p": {"electrons_per_atom": 6.0, "centre_eV": -12.51, "lower_mark_eV": -12.6, "upper_mark_eV": -11.9}, "Pa 6d": {"electrons_per_atom": 2.8, "centre_eV": null, "lower_mark_eV": null, "upper_mark_eV": -1.3}, "Pa 5f": {"electrons_per_atom": 1.7, "centre_eV": -0.58, "lower_mark_eV": -1.1, "upper_mark_eV": -0.3}, "Te 5s": {"electrons_per_atom": 1.8, "centre_eV": -9.39, "lower_mark_eV": -10.2, "upper_mark_eV": -9.2}, "Te 5p": {"electrons_per_atom": 4.9, "centre_eV": -1.03, "lower_mark_eV": -2.0, "upper_mark_eV": -0.3}}, "shares_within_0.3_eV_of_the_valence_band_top_percent": {"Te 5p": 89, "Pa 5f": 4, "Ba 5d": 4, "the rest": 3}, "shares_within_0.3_eV_of_the_conduction_band_bottom_percent": {"Pa 5f": 93, "Te 5p": 4, "Ba 5d": 2, "the rest": 1}, "shares_of_the_highest_filled_state_percent": {"Te 5p": 97, "the rest": 3}, "shares_of_the_lowest_empty_state_percent": {"Pa 5f": 97, "Ba 5d": 2, "the rest": 1}}, "ground_state": {"method": "r²SCAN+rVV10", "program": "our DFT code", "energy_above_hull_meV_per_atom": 0, "magnetic_order": "none"}, "notes_on_the_results": {"notes": ["Part of Pa 6d lies far down, among the s bands, which pull its lower mark down to −9.5 eV, and can pull its centre too, which comes out at −2.57 eV, so neither is given as a value.", "The highest energy at which Rb 4p holds most of the states is −10.57 eV, and the next band begins 0.55 eV above that. The highest energy at which Ba 5p holds most of the states is −12.37 eV, and the next band begins 1.45 eV above that."]}, "run_times": {"this_property": ["Our DFT code, r²SCAN+rVV10 single point with density of states, 2 runs (12 atoms, 48 k-points, 448-point k-mesh for the density of states): 79 s to 2.0 min each on 16 vCPUs (Intel Xeon).", "Of these, the runs added for the analysis of the shells (methods run: r²SCAN+rVV10) used 21 vCPU-minutes.", "Of these, the runs added for the analysis of the band edges (methods run: r²SCAN+rVV10) used 33 vCPU-minutes.", "A calculation may also rest on runs that weren't added for it."]}}